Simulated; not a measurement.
{"series": "Films of MgAl2 (space group I4_1/amd) with diffuse faces", "what_changes": "the face and the current's direction", "about": "These values are gathered from the members' own records, and the series may have further members that aren't given here. A pair of members is compared in the methods that have both. The methods disagree on it if two put it in opposite orders, each by more than any stated margin, and it's otherwise too close to tell if one is within that margin. Signs are counted likewise. A percentage is null where the mean size is within the margin. Agreement between methods doesn't show that they're right.", "quantities": [{"quantity": "the resistivity at 10 nm and 295 K, in µΩ cm", "methods_and_checks": ["Plane-wave PAW DFT, on perfect crystals, each at its functional's own 0 K lattice. Each film or square line is a flawless single crystal at 295 K, with the bulk's bands, and with walls that are assumed to scatter every electron diffusely. Grain boundaries, liners, surface states and confinement are left out, so the narrowest widths only show that model's limit. It's solved in the relaxation-time approximation, in which each state takes the transport time of the nearest patch of the Fermi surface in the bulk's full Boltzmann solution for scattering by phonons. A mean is over 192 evenly spread orientations, as for long grains in series. This model passed its lab check on elemental metals' films. With diffuse faces the main method differed from 16 measured rises in resistivity of thin single-crystal films, of 6 elemental metals and nearly all from one laboratory, by 39% on average (12 too low), where our limit for passing is 50%, and gave about half of the one magnet's. It differed from 12 less certain values by a factor of 1.5 on average. An earlier study of this model missed a stricter limit on more films. Lines are unchecked. No compound has a firm check. The indices count a conventional cell whose a, b and c are 4.15, 4.15 and 24.88 Å."], "members": [{"member": "(001), with the current along [100]", "r²SCAN": 8.36, "PBEsol": 8.39, "RPBE": 9.32}, {"member": "(001), with the current at right angles to [100]", "r²SCAN": 8.36, "PBEsol": 8.39, "RPBE": 9.32}, {"member": "(100), with the current along [010]", "r²SCAN": 8.49, "PBEsol": 8.52, "RPBE": 9.41}, {"member": "(100), with the current at right angles to [010]", "r²SCAN": 10.5, "PBEsol": 10.2, "RPBE": 11.1}, {"member": "(110), with the current along [1-10]", "r²SCAN": 9.42, "PBEsol": 9.38, "RPBE": 10.3}, {"member": "(110), with the current at right angles to [1-10]", "r²SCAN": 11.1, "PBEsol": 10.7, "RPBE": 11.6}, {"member": "(101), with the current along [010]", "r²SCAN": 8.48, "PBEsol": 8.52, "RPBE": 9.42}, {"member": "(101), with the current at right angles to [010]", "r²SCAN": 10.4, "PBEsol": 10.1, "RPBE": 11.0}, {"member": "(111), with the current along [1-10]", "r²SCAN": 9.43, "PBEsol": 9.38, "RPBE": 10.3}, {"member": "(111), with the current at right angles to [1-10]", "r²SCAN": 11.1, "PBEsol": 10.7, "RPBE": 11.6}], "agreement": {"margin": 0.09, "all methods": {"on_each_member's_sign": {"agree": 10, "disagree": 0}, "on_each_pair's_order": {"agree": 39, "disagree": 0, "too_close_to_tell": 6}}, "PBEsol against r²SCAN": {"on_each_member's_sign": {"agree": 10, "disagree": 0}, "on_each_pair's_order": {"agree": 41, "disagree": 0, "too_close_to_tell": 4}, "mean_difference": -0.136, "mean_absolute_difference_as_percent_of_the_mean_size": 1.7, "mean_absolute_difference_in_changes_between_members_as_percent_of_their_mean_size": 16.1}, "RPBE against r²SCAN": {"on_each_member's_sign": {"agree": 10, "disagree": 0}, "on_each_pair's_order": {"agree": 39, "disagree": 0, "too_close_to_tell": 6}, "mean_difference": 0.773, "mean_absolute_difference_as_percent_of_the_mean_size": 8.1, "mean_absolute_difference_in_changes_between_members_as_percent_of_their_mean_size": 16.8}}}]}